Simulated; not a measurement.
{"formula": "C10H13NO", "space_group": "P2_1", "property": "relaxed structure and formation energy", "method": {"name": "r²SCAN+rVV10", "program": "dft", "known_error": "On molecular and organic crystals with hydrogen in our tests, none with a Hubbard U, it put 14 formation energies 0.1 eV per atom below their measured enthalpies, and made volumes 5% too small, on average. Its competing phases and elements may have used any of our builds. Put on one zero, their energies agreed within 0.13 meV per atom in nine of ten, but about one magnetic run in fifty ended in another state."}, "notes": ["The hull is built from a list of measured and predicted phases of these elements, in the same method. Most of those were relaxed by a learned potential and then loosely by DFT, which in a few left the potential's cell as it was.", "The formation energy leaves out zero-point energy, which matters with so much hydrogen, and in our tests those of compounds rich in N–H bonds lay 0.06 to 0.19 eV per atom below their measured enthalpies.", "The cohesive energy is relative to free atoms, and not to free molecules.", "An organic compound can lie far above the hull and still keep, since its bonds change only over high barriers.", "The groups are judged by their atoms' distances, and leave out bonds to metals.", "A label such as C1 counts that element's sites, in the structure's order.", "The formation energy is relative to graphite, H₂ molecules, O₂ molecules and N₂ molecules.", "Our list of phases has no other structure of this formula, so none was compared.", "In a crystal of molecules, the gap in r²SCAN+rVV10 was typically 35 to 45% narrower than by G₀W₀ in our tests."], "values": {"formation_energy_eV_per_atom": -0.18, "energy_above_hull_meV_per_atom": 112, "cohesive_energy_eV_per_atom": 4.78, "band_gap_eV": 4.15, "gap_is_direct": true, "least_direct_gap_eV": 4.15, "density_g_per_cm3": 1.22, "volume_Å3_per_atom": 8.92, "magnetic_order": "none", "covalent_groups_of_non_metals_per_formula_unit": {"C10H13NO": 1}, "dimensions_of_bonding": 0, "is_polar": true, "nearest_neighbours_Å": {"H–N": 1.02, "C–H": 1.08, "C–O": 1.24, "C–C": 1.39}, "neighbours": {"C1, C2, C3, C7 and C9": "1 H at 1.08 Å and 2 C at 1.39 to 1.40 Å (C–C–C 120°)", "C4 and C5": "3 H at 1.09 Å and 1 C at 1.52 to 1.53 Å", "C6": "3 C (2 at 1.40 and 1 at 1.49 Å)", "C8": "1 H at 1.09 Å, 1 N at 1.46 Å and 2 C at 1.52 and 1.53 Å", "C10": "1 O at 1.24 Å, 1 N at 1.34 Å and 1 C at 1.49 Å", "H1, H2, H3, H4, H5, H7, H8, H9, H10, H11, H12 and H13": "1 C at 1.08 to 1.09 Å", "H6": "1 N at 1.02 Å, facing 1 O at 1.91 Å (N–H···O 154°)", "O": "1 C at 1.24 Å", "N": "1 H at 1.02 Å and 2 C at 1.34 and 1.46 Å (C–N–C 123°)"}, "lowest_mixture_of_other_formulas": [{"formula": "CH4", "space_group": "I-43m", "share_of_atoms": 0.4, "formation_energy_eV_per_atom": -0.258, "structure_is_from": "the Materials Project"}, {"formula": "C", "share_of_atoms": 0.32}, {"formula": "NH3·H2O", "space_group": "Pbca", "share_of_atoms": 0.28, "formation_energy_eV_per_atom": -0.675}], "energy_above_that_mixture_meV_per_atom": 112}, "structure": {"cell": {"a": 4.968, "b": 9.931, "c": 9.386, "beta": 105.72}, "sites": [["C", "2a", 0.0309, 0, 0.0855], ["C", "2a", 0.1196, 0.9005, 0.1919], ["C", "2a", 0.1345, 0.0036, 0.9621], ["C", "2a", 0.185, 0.4327, 0.4412], ["C", "2a", 0.2893, 0.6177, 0.6338], ["C", "2a", 0.3168, 0.8053, 0.1763], ["C", "2a", 0.3294, 0.9085, 0.9454], ["C", "2a", 0.3438, 0.5632, 0.4925], ["C", "2a", 0.4221, 0.8104, 0.0526], ["C", "2a", 0.4307, 0.7014, 0.2914], ["H", "2a", 0.0402, 0.9506, 0.5846], ["H", "2a", 0.0402, 0.8989, 0.2887], ["H", "2a", 0.0665, 0.0808, 0.8788], ["H", "2a", 0.0665, 0.6384, 0.6169], ["H", "2a", 0.1185, 0.5752, 0.9013], ["H", "2a", 0.0591, 0.6906, 0.3453], ["H", "2a", 0.2413, 0.3556, 0.5269], ["H", "2a", 0.2312, 0.3943, 0.3413], ["H", "2a", 0.3561, 0.5445, 0.7231], ["H", "2a", 0.4047, 0.711, 0.6681], ["H", "2a", 0.4109, 0.9133, 0.8494], ["H", "2a", 0.4225, 0.2372, 0.9573], ["H", "2a", 0.4323, 0.0462, 0.4897], ["O", "2a", 0.3308, 0.1546, 0.6923], ["N", "2a", 0.2652, 0.6646, 0.3762]], "relaxed_in": "r²SCAN+rVV10", "before_relaxation": {"source": "a measured one from the Crystallography Open Database", "space_group": "P2_1", "cell": {"a": 5.009, "b": 10.125, "c": 9.671, "beta": 104.13}, "sites": [["C", "2a", 0.0391, 0, 0.0883], ["C", "2a", 0.1296, 0.905, 0.1915], ["C", "2a", 0.1377, 0.002, 0.9666], ["C", "2a", 0.1984, 0.4425, 0.4351], ["C", "2a", 0.2833, 0.6257, 0.616], ["C", "2a", 0.3226, 0.8113, 0.1749], ["C", "2a", 0.3286, 0.9102, 0.9493], ["C", "2a", 0.3461, 0.5729, 0.4808], ["C", "2a", 0.4247, 0.8151, 0.0544], ["C", "2a", 0.4356, 0.7103, 0.2864], ["H", "2a", 0.0011, 0.9569, 0.5884], ["H", "2a", 0.0597, 0.9037, 0.2744], ["H", "2a", 0.0734, 0.0668, 0.8951], ["H", "2a", 0.0839, 0.6366, 0.6013], ["H", "2a", 0.0912, 0.5642, 0.899], ["H", "2a", 0.103, 0.6866, 0.339], ["H", "2a", 0.2488, 0.3786, 0.5132], ["H", "2a", 0.2525, 0.4083, 0.3512], ["H", "2a", 0.351, 0.5633, 0.6942], ["H", "2a", 0.3743, 0.7112, 0.64], ["H", "2a", 0.3957, 0.9112, 0.8655], ["H", "2a", 0.4399, 0.2531, 0.9568], ["H", "2a", 0.4511, 0.0572, 0.5004], ["O", "2a", 0.3249, 0.1689, 0.6955], ["N", "2a", 0.2696, 0.6703, 0.3673]]}}, "measured": ["Measured at 150 K: a = 5.009 Å, b = 10.125 Å, c = 9.671 Å and β = 104.13° (Acta Crystallographica E, 2008; COD 2218417). The relaxed volume is 6.3% smaller. In the measured cell, the relaxed fractional coordinates put every atom but H within 0.17 Å of its measured place, and every H within 0.31 Å. A measured place of H is often rough, above all where it was found with X-rays, which hardly see H and put it too near the atom that it is bonded to."], "notes_on_the_results": {"notes": ["DFT reaches this structure both by itself and after a learned potential has taken the relaxation's first steps. No distortion of lower symmetry was looked for, except any that an order of spins or orbitals brings, so the crystal may be unstable against one.", "Its volume ends 6% smaller than in the measured structure from which it began. The calculation leaves out thermal and zero-point expansion.", "The strongest bonds, judged by their lengths, form separate C₁₀H₁₃ON groups, and the shortest contact between those is H–O at 1.91 Å. Between atoms other than H it is O–N at 2.86 Å.", "No moments survive from a start with parallel spins.", "The band gap is direct, at the zone-boundary point k = (0.5, 0, 0). The conduction bands are as low at the zone-boundary point k = (0.5, 0, −0.5), to within 0.01 eV. Here k is in the reciprocal axes of the conventional cell."]}, "run_times": {"relaxation_and_ground_state": ["The learned potential PET-MAD, first guess at the structure, which DFT may not use (50 atoms): 27 s on 4 vCPUs (AMD EPYC).", "r²SCAN+rVV10 single point, 2 runs (50 atoms, 24 k-points, spin-polarised): 22 to 23 s each on 16 vCPUs (Intel Xeon).", "r²SCAN+rVV10 relaxation, 4 runs (50 atoms): from 15 s (96 k-points, 2 steps) to 45 s (24 k-points, 13 steps) on 16 vCPUs, summing to 1.8 min.", "r²SCAN+rVV10 single point with band energies, 2 runs (50 atoms, 24 k-points): 7 s (bands at 10 k-points) and 33 s (bands at 74 k-points) on 16 vCPUs.", "Together these used 52 vCPU-minutes."]}}